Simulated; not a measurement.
{"formula": "CuSe", "space_group": "P6_3mc", "property": "Bader charges", "method": {"name": "r²SCAN, with Bader's analysis of the density", "program": "our DFT code", "known_error": "In our tests on over 100 crystals, our DFT code's and VASP's mean charges of an element differed by 0.01 e in the median, and by about 0.3 e at most, in perchlorates, where our DFT code's match a calculation with all the electrons."}, "notes": ["A Bader charge is not an oxidation state: in a salt it's usually smaller, and in an alloy it also counts how the atoms share the space.", "Our own script averages the atoms' charges, and gives any maximum of the density on a bond between two like atoms of a non-metal or metalloid to those atoms.", "Electrons between the atoms, as in an electride, count as an atom's unless the density has a maximum there."], "structure": {"cell": {"a": 3.764, "c": 6.554}, "sites": [["Cu", "2b", "1/3", "2/3", 0], ["Se", "2b", "1/3", "2/3", 0.3589]], "relaxed_in": "r²SCAN", "starting_structure": "a calculated one from the Open Quantum Materials Database"}, "values": {"mean_charges_e": {"Cu": 0.5, "Se": -0.5}, "mean_basin_volumes_Å3": {"Cu": 14.2, "Se": 26.1}}, "ground_state": {"method": "r²SCAN", "program": "our DFT code", "energy_above_hull_meV_per_atom": 30, "magnetic_order": "none"}, "notes_on_the_results": {"notes": ["The remaining notes are on the crystal's structure and ground state.", "The crystal lies 30 meV per atom above another structure of this formula, one from our own calculations in space group P-3m1.", "Another structure of this formula, one from the Materials Project in space group Cmcm, lies 11 meV per atom below the crystal."]}, "run_times": {"this_property": ["Our DFT code, r²SCAN single point with Bader charges (4 atoms, 3,000 k-points): 43 s on 4 vCPUs (Intel Xeon)."]}}